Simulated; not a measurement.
{"formula": "CdGeP2", "space_group": "I-42d", "property": "formation and cohesive energy", "units": {"formation energy": "eV per atom", "cohesive energy": "eV per atom"}, "notes": ["The measured volume is a single paper's, mostly at room temperature, and other papers' can differ from it by 1 or 2%.", "These energies are for 0 K, without zero-point motion, and without spin–orbit coupling unless their method names it.", "The starting structure is a measured one from the Crystallography Open Database, with 8 atoms in the primitive cell.", "A method without structure_from relaxed the crystal itself. Its time sums all of its runs on this crystal, with any search of magnetic orders. A method with structure_from starts from that ground state, whose runs its time leaves out, and so does one with relaxed_again_from, which then relaxes the crystal by its own method. Runs on elements and free atoms, which many crystals share, are mostly left out too. Machines differ, so like runs' times can differ severalfold. K-points are counted before symmetry."], "calculated": {"the local density approximation": [{"method": "LDA", "program": "our DFT code", "notes": ["Its PAW files were made for PBE, and in tests two programs' LDA formation energies typically differed by 0.01 eV per atom, and by 0.02 in oxides."], "values": {"formation energy": -0.098}, "volume_above_measured_percent": -2.8, "vCPU_hours": 0.048, "longest_run": "Our DFT code, LDA single point with band energies (8 atoms, 147 k-points, bands at 90 k-points): 14 s on 4 vCPUs (AMD EPYC)"}], "GGAs": [{"method": "AM05", "program": "VASP 6.6.1", "values": {"formation energy": -0.105}, "volume_above_measured_percent": 0.1}, {"method": "BLYP", "program": "our DFT code", "values": {"formation energy": -0.139}, "volume_above_measured_percent": 10.7, "vCPU_hours": 0.068, "longest_run": "Our DFT code, BLYP relaxation (8 atoms, 5×5×5 k-mesh, 7 steps): 19 s on 4 vCPUs (AMD EPYC)"}, {"method": "PBE", "program": "VASP 6.6.1", "values": {"formation energy": -0.12}, "volume_above_measured_percent": 4.2}, {"method": "PBE", "program": "our DFT code", "values": {"formation energy": -0.123}, "volume_above_measured_percent": 4.2, "vCPU_hours": 0.037, "longest_run": "Our DFT code, PBE relaxation (8 atoms, 5×5×5 k-mesh, 5 steps): 10 s on 4 vCPUs (AMD EPYC)"}, {"method": "PBEsol", "program": "our DFT code", "values": {"formation energy": -0.101}, "volume_above_measured_percent": -0.2, "vCPU_hours": 0.069, "longest_run": "Our DFT code, PBEsol single point with band energies (8 atoms, 147 k-points, bands at 90 k-points): 30 s on 4 vCPUs (Intel Xeon)"}, {"method": "PBEsol", "program": "VASP 6.6.1", "values": {"formation energy": -0.098}, "volume_above_measured_percent": -0.2}, {"method": "revPBE", "program": "our DFT code", "values": {"formation energy": -0.119}, "volume_above_measured_percent": 6.5, "vCPU_hours": 0.053, "longest_run": "Our DFT code, revPBE relaxation (8 atoms, 5×5×5 k-mesh, 5 steps): 13 s on 4 vCPUs (AMD EPYC)"}, {"method": "RPBE", "program": "our DFT code", "values": {"formation energy": -0.119}, "volume_above_measured_percent": 7.4, "vCPU_hours": 0.053, "longest_run": "Our DFT code, RPBE relaxation (8 atoms, 5×5×5 k-mesh, 5 steps): 17 s on 4 vCPUs (AMD EPYC)"}], "GGAs with dispersion forces": [{"method": "BEEF-vdW", "program": "VASP 6.6.1", "values": {"formation energy": -0.111}, "volume_above_measured_percent": 5.7}, {"method": "optB86b-vdW", "program": "VASP 6.6.1", "values": {"formation energy": -0.094}, "volume_above_measured_percent": 2.0}, {"method": "optB88-vdW", "program": "VASP 6.6.1", "values": {"formation energy": -0.111}, "volume_above_measured_percent": 3.9}, {"method": "PBE+D3", "program": "our DFT code", "values": {"formation energy": -0.091}, "volume_above_measured_percent": 0.4, "vCPU_hours": 0.037, "longest_run": "Our DFT code, PBE+D3 single point with band energies (8 atoms, 147 k-points, bands at 90 k-points): 10 s on 4 vCPUs (AMD EPYC)"}, {"method": "rev-vdW-DF2", "program": "VASP 6.6.1", "values": {"formation energy": -0.095}, "volume_above_measured_percent": 2.4}, {"method": "revPBE+D3", "program": "our DFT code", "values": {"formation energy": -0.05}, "volume_above_measured_percent": -1.3, "vCPU_hours": 0.049, "longest_run": "Our DFT code, revPBE+D3 relaxation (8 atoms, 5×5×5 k-mesh, 4 steps): 13 s on 4 vCPUs (AMD EPYC)"}, {"method": "rVV10", "program": "VASP 6.6.1", "values": {"formation energy": -0.106}, "volume_above_measured_percent": 5.8}, {"method": "vdW-DF-cx", "program": "VASP 6.6.1", "values": {"formation energy": -0.08}, "volume_above_measured_percent": 0.6}, {"method": "vdW-DF2", "program": "VASP 6.6.1", "values": {"formation energy": -0.107}, "volume_above_measured_percent": 13.2}, {"method": "vdW-DF3-opt2", "program": "VASP 6.6.1", "values": {"formation energy": -0.09}, "volume_above_measured_percent": 2.0}], "meta-GGAs": [{"method": "LAK", "program": "VASP 6.6.1", "values": {"formation energy": -0.217}, "volume_above_measured_percent": 5.9}, {"method": "MS2", "program": "VASP 6.6.1", "values": {"formation energy": -0.095}, "volume_above_measured_percent": 0.3}, {"method": "OFR2", "program": "VASP 6.6.1", "notes": ["In our tests this functional took one or more elements, which it isn't run on, to energies that seem too low by over 0.1 eV per atom. A compound could do the same."], "values": {"formation energy": -0.138}, "volume_above_measured_percent": 0.3}, {"method": "revTPSS", "program": "VASP 6.6.1", "notes": ["In our tests this functional took one or more elements, which it isn't run on, to energies that seem too low by over 0.1 eV per atom. A compound could do the same."], "values": {"formation energy": -0.052}, "volume_above_measured_percent": 1.7}, {"method": "r²SCAN", "program": "our DFT code", "values": {"formation energy": -0.171, "cohesive energy": 3.1}, "volume_above_measured_percent": 1.4, "vCPU_hours": 0.091, "longest_run": "Our DFT code, r²SCAN single point (8 atoms, 75 k-points, spin-polarised): 33 s on 4 vCPUs (Intel Xeon Platinum 8488C)"}, {"method": "r²SCAN", "program": "VASP 6.6.1", "values": {"formation energy": -0.169, "cohesive energy": 3.1}, "volume_above_measured_percent": 1.3}, {"method": "r²SCAN", "program": "ABINIT 10.8.3", "values": {"formation energy": -0.171}, "volume_above_measured_percent": 1.6}, {"method": "r²SCAN+D3", "program": "our DFT code", "values": {"formation energy": -0.162}, "volume_above_measured_percent": -0.2, "vCPU_hours": 0.061, "longest_run": "Our DFT code, r²SCAN+D3 relaxation (8 atoms, 75 k-points, 6 steps): 22 s on 4 vCPUs (AMD EPYC)"}, {"method": "r²SCAN+D4", "program": "our DFT code", "values": {"formation energy": -0.167}, "volume_above_measured_percent": 0.3, "vCPU_hours": 0.057, "longest_run": "Our DFT code, r²SCAN+D4 relaxation (8 atoms, 75 k-points, 4 steps): 16 s on 4 vCPUs (AMD EPYC)"}, {"method": "r²SCAN+rVV10", "program": "our DFT code", "values": {"formation energy": -0.157, "cohesive energy": 3.28}, "volume_above_measured_percent": 0.3, "vCPU_hours": 0.11, "longest_run": "Our DFT code, r²SCAN+rVV10 relaxation (8 atoms, 75 k-points, 4 steps): 35 s on 4 vCPUs (AMD EPYC)"}, {"method": "r²SCAN-L", "program": "VASP 6.6.1", "notes": ["In our tests this functional took one or more elements, which it isn't run on, to energies that seem too low by over 0.1 eV per atom. A compound could do the same."], "values": {"formation energy": -0.152}, "volume_above_measured_percent": 2.0}, {"method": "SCAN", "program": "VASP 6.6.1", "values": {"formation energy": -0.147}, "volume_above_measured_percent": 0.7}], "hybrid functionals": [{"method": "B3LYP", "program": "our DFT code", "values": {"formation energy": -0.182}, "volume_above_measured_percent": 6.1, "vCPU_hours": 1.8, "longest_run": "Our DFT code, B3LYP relaxation (8 atoms, 32 k-points, 4 steps): 5.5 min on 16 vCPUs (Intel Xeon)"}, {"method": "HSE06", "program": "our DFT code", "values": {"formation energy": -0.162}, "volume_above_measured_percent": 1.5, "vCPU_hours": 0.5, "longest_run": "Our DFT code, HSE06 relaxation (8 atoms, 32 k-points, 3 steps): 58 s on 16 vCPUs (AMD EPYC)"}, {"method": "HSE06", "program": "VASP 6.6.1", "values": {"formation energy": -0.163}, "volume_above_measured_percent": 1.4}, {"method": "HSE06+D3", "program": "our DFT code", "values": {"formation energy": -0.131}, "volume_above_measured_percent": -2.3, "vCPU_hours": 0.66, "longest_run": "Our DFT code, HSE06+D3 relaxation (8 atoms, 32 k-points, 4 steps): 80 s on 16 vCPUs (Intel Xeon)"}, {"method": "HSEsol", "program": "our DFT code", "values": {"formation energy": -0.148}, "volume_above_measured_percent": -1.3, "vCPU_hours": 0.47, "longest_run": "Our DFT code, HSEsol relaxation (8 atoms, 32 k-points, 4 steps): 48 s on 16 vCPUs (AMD EPYC)"}, {"method": "PBE0", "program": "our DFT code", "values": {"formation energy": -0.167}, "volume_above_measured_percent": 1.3, "vCPU_hours": 0.4, "longest_run": "Our DFT code, PBE0 relaxation (8 atoms, 32 k-points, 3 steps): 37 s on 16 vCPUs (AMD EPYC)"}, {"method": "r²SCAN0", "program": "our DFT code", "values": {"formation energy": -0.196}, "volume_above_measured_percent": 0.0, "vCPU_hours": 0.49, "longest_run": "Our DFT code, r²SCAN0 relaxation (8 atoms, 32 k-points, 4 steps): 43 s on 16 vCPUs (AMD EPYC)"}, {"method": "r²SCANh", "program": "our DFT code", "values": {"formation energy": -0.182}, "volume_above_measured_percent": 0.8, "vCPU_hours": 0.56, "longest_run": "Our DFT code, r²SCANh relaxation (8 atoms, 32 k-points, 4 steps): 61 s on 16 vCPUs (Intel Xeon)"}]}, "notes_on_the_results": {"notes_on_several_methods": [{"methods": ["r²SCAN in our DFT code", "B3LYP", "HSE06 in our DFT code", "r²SCAN0"], "note": "Its formation energy is from hcp Cd (space group P6_3/mmc), Ge (space group Fd-3m) and black P (space group Cmce; measured enthalpies usually start from red P or else from white P, which lies higher)."}]}}